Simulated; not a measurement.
{"formula": "C24H18N10O10", "space_group": "P-1", "property": "orbital make-up of the electronic states", "method": {"name": "r²SCAN+rVV10, with Löwdin's projections of the states", "program": "our DFT code", "known_error": "In our tests on 61 crystals, our DFT code and VASP agreed within 0.05 eV on a centre and 1 point on a share nine times in ten, but another choice of orbitals often changes a share by 10 to 60% of itself, and typically moves a centre by 0.1 eV, or by 0.3 for an early metal's d and 0.7 for a metal's p."}, "notes": ["Our DFT code projects the states on free atoms' orbitals, made orthogonal by Löwdin's method, and our own script averages over energy, so counts and shares are approximate.", "A shell's centre is the mean energy of the middle 80% of its filled states, over all its element's atoms, and its marks are the means around their 10% and 90% points. Its count includes its share of the bonds, so a formally empty shell has one too.", "What a shell has below the lowest energy that is counted, as in the 2s bands of N, O and F, is left out, so its count can be short.", "Energies are from the valence-band top, and states are counted down to −12 eV. A shell may have gaps between its marks, so its centre is a mean and needn't be a level. Weight in a distant band can pull a mark far out, and the centre too.", "The shares of the highest filled and the lowest empty state are means over any states that are degenerate with them. Those within 0.3 eV can differ, since a flatter band nearby can outweigh that state.", "The rest of the states lies in shells that aren't named, such as most elements' outer s, or in no orbital, as between the atoms."], "caution": "The crystal's structure or ground state is in some doubt; see the notes after the results.", "values": {"filled_shells": {"C 2p": {"electrons_per_atom": 2.6, "centre_eV": -5.08, "lower_mark_eV": -9.4, "upper_mark_eV": -1.3}, "H 1s": {"electrons_per_atom": 0.6, "centre_eV": -6.21, "lower_mark_eV": -9.8, "upper_mark_eV": -3.5}, "O 2p": {"electrons_per_atom": 4.4, "centre_eV": -3.57, "lower_mark_eV": -8.4, "upper_mark_eV": -1.1}, "N 2p": {"electrons_per_atom": 2.9, "centre_eV": -5.42, "lower_mark_eV": -9.3, "upper_mark_eV": -0.7}}, "shares_within_0.3_eV_of_the_valence_band_top_percent": {"N 2p": 67, "C 2p": 12, "H 1s": 2, "O 2p": 1, "the rest": 19}, "shares_within_0.3_eV_of_the_conduction_band_bottom_percent": {"N 2p": 38, "C 2p": 32, "O 2p": 27, "the rest": 2}, "shares_of_the_highest_filled_state_percent": {"N 2p": 67, "C 2p": 12, "H 1s": 1, "O 2p": 1, "the rest": 19}, "shares_of_the_lowest_empty_state_percent": {"C 2p": 33, "N 2p": 33, "O 2p": 32, "the rest": 2}}, "structure": {"cell": {"a": 6.463, "b": 7.709, "c": 12.743, "alpha": 103.37, "beta": 98.48, "gamma": 97.39}, "sites": [["C", "2i", -0.0033, 0.0015, 0.2988], ["C", "2i", 0.0141, 0.5528, 0.744], ["C", "2i", 0.0605, 0.0507, 0.8141], ["C", "2i", 0.0523, 0.8455, 0.119], ["C", "2i", 0.0917, 0.4912, 0.3639], ["C", "2i", 0.1761, 0.9438, 0.3433], ["C", "2i", 0.2335, 0.7923, 0.1664], ["C", "2i", 0.263, 0.3243, 0.1923], ["C", "2i", 0.2968, 0.8418, 0.2802], ["C", "2i", 0.2956, 0.4508, 0.3844], ["C", "2i", 0.3611, 0.6776, 0.0989], ["C", "2i", 0.3822, 0.3636, 0.297], ["H", "2i", -0.0026, 0.8104, 0.0312], ["H", "2i", 0.02, 0.5596, 0.4299], ["H", "2i", 0.0955, 0.9189, 0.6508], ["H", "2i", 0.1715, 0.5196, 0.7633], ["H", "2i", 0.1359, 0.6259, 0.9559], ["H", "2i", 0.3257, 0.2563, 0.1225], ["H", "2i", 0.3532, 0.5142, 0.9468], ["H", "2i", 0.4382, 0.8015, 0.3177], ["H", "2i", 0.4628, 0.6741, 0.6887], ["O", "2i", 0.1936, 0.1328, 0.5144], ["O", "2i", 0.2758, 0.0177, 0.9662], ["O", "2i", 0.3217, 0.8841, 0.5046], ["O", "2i", 0.3548, 0.911, 0.8072], ["O", "2i", 0.4631, 0.345, 0.8572], ["N", "2i", 0.0685, 0.3656, 0.1711], ["N", "2i", 0.2357, 0.9907, 0.4628], ["N", "2i", 0.2449, 0.9896, 0.8664], ["N", "2i", 0.2747, 0.6001, 0.9943], ["N", "2i", 0.4018, 0.4978, 0.4949]], "relaxed_in": "r²SCAN+rVV10", "starting_structure": "a measured one from the Crystallography Open Database"}, "ground_state": {"method": "r²SCAN+rVV10", "program": "our DFT code", "energy_above_hull_meV_per_atom": 435, "magnetic_order": "none"}, "notes_on_the_results": {"notes": ["The remaining notes are on the crystal's structure and ground state.", "Its volume ends 8% smaller than in the measured structure from which it began. The calculation leaves out thermal and zero-point expansion.", "In our tests on crystals of molecules, so narrow a gap in r²SCAN+rVV10 was typically 25 to 40% narrower than HSE06's, which may itself be too narrow."]}, "run_times": {"this_property": ["Our DFT code, r²SCAN+rVV10 single point with density of states (62 atoms, 48 k-points, 360-point k-mesh for the density of states): 2.8 min on 16 vCPUs (AMD EPYC)."]}}